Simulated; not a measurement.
{"material": "amorphous Ta₅₄Hf₄₆ oxide", "family": "amorphous high-κ oxides", "design": {"base": "Hf", "second": "Ta", "second_percent": 54, "third": null, "third_percent": 0, "fourth": null, "fourth_percent": 0, "nitrogen": 0}, "nominal_atomic_percent": {"Hf": 14.07, "O": 69.42, "Ta": 16.51}, "method": "The learned potential PET-MAD-S 1.6 cooled 6 melts of about 99 atoms (starting temperature 4400 to 4500 K) at 97 to 99 K/ps, with its pressure corrected to DFT's, to 45% of their starting temperature, and then to 300 K in a few ps. r²SCAN+rVV10 then relaxed each glass's atoms and volume at 0 K. Springs kept the hot anions from pairing. So fast a quench leaves more disorder than a real glass has, and the composition may really crystallise or unmix. VASP then calculated the cells in r²SCAN+rVV10 at one k-point, without spin. A cell counts as relaxed if no force is over 0.15 eV/Å. A learned potential proposes how the ions follow a strain or a field, and directions in which it slides are pinned. That can leave one cell's modulus a fifth too high. The moduli are Voigt's averages, an upper bound. Neighbours are counted within 1.32 times the cation's usual distance to its three nearest anions, and their means are over the cations. The mean bond length averages each kind of bond's median. The formation energy is from the elements' crystals and molecules, whose runs had their own cutoff and k-meshes, with no correction. The electrons' responses are plain r²SCAN's. The spectrum is of independent electrons on a finer mesh, with the empty bands raised by HSE06's shift. Tauc's line is fitted where α is 30,000 to 200,000 per cm, and no gap is given where it ends well below the cells' lowest transitions. The index is at 633 nm, from ε∞ in a finite field, with that spectrum's dispersion.", "check_against_measurements": {"summary": "Against measurements on dense films and bulk glasses of oxides and oxynitrides, this method's mean error, and its root-mean-square error in a change, were: density 1% low and 5% (45 cases); Young's modulus 18% low and 21% (29 cases); index 1% high and 3% (34 cases); dielectric constant κ 3% low and 37% (76 cases); Tauc gap 13% low and 23% (31 cases, and 1 with no value). Over amorphous materials of all sorts, they were 1% high and 2% for 50 bond lengths, and 1% high and 13% for 53 coordination numbers. No formation energy or thermal conductivity was compared.", "properties": {"density": {"bar": "met", "least_change_taken_as_resolved": "12%"}, "Young's modulus": {"bar": "missed, with an error in a change of 21% (23% among films), against a bar of 11% and 64% for predicting no change", "least_change_taken_as_resolved": "26%"}, "refractive index": {"bar": "missed, with an error in a change of 4.1% among films, against a bar of 3.5% and 19% for predicting no change", "least_change_taken_as_resolved": "7%"}, "dielectric constant κ": {"bar": "missed, with an error in a change of 37% (45% among films), against a bar of 15% and 90% for predicting no change", "least_change_taken_as_resolved": "57%"}, "Tauc gap": {"bar": "missed, with an error in a change of 23%, against a bar of 9% and 39% for predicting no change", "least_change_taken_as_resolved": "26%"}, "mean bond length": {"bar": "missed, with an error in a change of 2.7% among films, against a bar of 2% and 22% for predicting no change", "least_change_taken_as_resolved": "4%"}, "mean coordination number": {"bar": "missed, with an error in a change of 13% (15% among films), against a bar of 10% and 69% for predicting no change", "least_change_taken_as_resolved": "17%"}}}, "density_g_per_cm3": {"mean": 8.399, "standard_error": 0.081, "cells": 6}, "youngs_modulus_gpa": {"mean": 116.724, "standard_error": 4.031, "cells": 6}, "refractive_index": {"mean": 2.098, "standard_error": 0.015, "cells": 4}, "static_dielectric_constant": {"mean": 18.828, "standard_error": 0.916, "cells": 4}, "tauc_gap_ev": {"mean": 4.841, "standard_error": 0.046, "cells": 4}, "mean_coordination": {"mean": 6.006, "standard_error": 0.065, "cells": 6}, "mean_bond_length_angstrom": {"mean": 2.03, "standard_error": 0.005, "cells": 6}, "formation_energy_ev_per_atom": {"mean": -3.323, "standard_error": 0.006, "cells": 6}, "reuss_lower_bound_on_youngs_modulus_gpa": 101.879, "neighbours": {"Hf": {"O": {"number": 6.361, "median_distance_angstrom": 2.099}}, "O": {"Hf": {"number": 1.285, "median_distance_angstrom": 2.099}, "Ta": {"number": 1.36, "median_distance_angstrom": 1.965}}, "Ta": {"O": {"number": 5.704, "median_distance_angstrom": 1.965}}}, "spectrum": {"note": "Near and below the gap it includes the defect states that so fast a quench leaves.", "photon_energy_ev": [3.8, 4.3, 4.8, 5.3, 5.8, 6.3, 6.8, 7.3, 7.8], "epsilon_2": [0.0, 0.0, 0.035, 0.41, 1.586, 3.33, 4.614, 5.113, 5.255]}, "notes_on_the_results": {"remarks": ["HSE06's highest filled and lowest empty levels at Γ, which may be a defect's, lie 4.67, 4.60, 4.81, 4.78 eV apart in the cells. It puts the six levels on each side of the gap 1.08 eV further apart, on average, than r²SCAN does.", "Tauc's line is fitted to the cells' mean r²SCAN spectrum of independent electrons, raised by that much, where α is 30,000 to 200,000 cm⁻¹. α first reaches 10,000 cm⁻¹ at 5.00 eV and 100,000 cm⁻¹ at 5.60 eV.", "The cells' own indices are 2.137, 2.098, 2.066, 2.089, and those cells' mean density is 8.407 g/cm³."]}, "run_times": ["melt and quench on the learned potential PET-MAD-S 1.6, 5 runs (98 to 102 atoms): 3,656 to 4,637 s each on 4 vCPUs (Intel Xeon).", "r²SCAN+rVV10 relaxation in VASP, 6 runs (98 to 102 atoms): 381 to 978 s each on 16 vCPUs (AMD EPYC, Intel Xeon).", "r²SCAN response to a field in VASP, 4 runs (98 atoms): 1,253 to 2,201 s each on 16 vCPUs (AMD EPYC, Intel Xeon).", "r²SCAN+rVV10 force constants in VASP, 4 runs (98 atoms): 542 to 942 s each on 16 vCPUs (AMD EPYC, Intel Xeon).", "r²SCAN+rVV10 elastic constants in VASP, 6 runs (98 to 102 atoms): 823 to 1,348 s each on 16 vCPUs (AMD EPYC, Intel Xeon).", "HSE06 levels in VASP, 4 runs (98 atoms): 168 to 307 s each on 16 vCPUs (AMD EPYC, Intel Xeon).", "r²SCAN optical spectrum in VASP, 4 runs (98 atoms): 431 to 757 s each on 16 vCPUs (AMD EPYC, Intel Xeon).", "melt and quench on the learned potential PET-MAD-S 1.6 (with VASP's single points, to correct its pressure) (98 atoms): 11,894 s on 4 vCPUs (AMD EPYC)."]}